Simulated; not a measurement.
{"formula": "CsAgMn2I8", "space_group": "R-3", "property": "plasma frequency and Fermi velocity", "method": {"name": "r²SCAN+U+rVV10 (U = 1.7 eV on Mn)", "program": "The DFT code and BoltzTraP2 26.3.1", "known_error": "In our tests on 28 metals, its plasma frequencies missed the measured ones by 13% in the median and were mostly too high, most of all in the magnets Fe and FeSn, at 1.7 and 2.6 times the measured."}, "notes": ["BoltzTraP2 interpolated the bands from 672 irreducible k-points. The sums over the Fermi surface are at 300 K, without spin–orbit coupling. The plasma frequency is Drude's, unscreened. All electrons are taken to have one mean free path λ, which isn't calculated. Correlations that make electrons heavier are left out.", "These figures depend on the U, and this method can leave a real Mott insulator metallic.", "These are the figures of the magnetic order that is given, and can change much with that order.", "The remaining notes are on the crystal's structure and ground state.", "r²SCAN+U+rVV10 can choose the wrong magnetic order, or give one to a crystal that really has none."], "caution": "The crystal's structure or ground state is in some doubt; see the notes after the results.", "structure": {"cell": {"a": 7.189, "c": 31.008}, "sites": [["Cs", "3a", 0, 0, 0], ["Ag", "3b", 0, 0, 0.5], ["Mn", "6c", 0, 0, 0.2465], ["I", "6c", 0, 0, 0.3322], ["I", "18f", 0.0284, 0.3416, 0.5554]], "relaxed_in": "r²SCAN+U+rVV10 (U = 1.7 eV on Mn)", "starting_structure": "a calculated one from the Alexandria database"}, "values": {"plasma_frequency_eV": 1.0, "rms_fermi_velocity_1e5_m_per_s": 1.62, "resistivity_times_mean_free_path_1e-16_ohm_m2": 87.5, "lowest_plasma_frequency_eV": 0.67, "highest_plasma_frequency_eV": 1.13, "resistivity_times_mean_free_path_along_best_axis_1e-16_ohm_m2": 71.3, "resistivity_times_mean_free_path_along_worst_axis_1e-16_ohm_m2": 160, "spin_polarisation_of_current_percent": 100}, "ground_state": {"method": "r²SCAN+U+rVV10", "program": "dft", "energy_above_hull_meV_per_atom": 106, "magnetic_order": "ferromagnetic"}, "notes_on_the_results": {"notes": ["The plasma frequency is 1.13 eV in the ab plane and 0.67 along c, with a root mean square of 1.00.", "The resistivity times λ is 71.3 × 10⁻¹⁶ Ω m² in the ab plane and 160 along c, with a harmonic mean of 87.5.", "The mean plasma frequency is 1.00 eV for the majority spin and 0.00 eV for the minority spin, which add in squares. In these sums the two spins have 0.56 and 0.00 states per eV and atom. With one relaxation time, the current's spin polarisation is 100%, in favour of the majority spin.", "The remaining notes are on the crystal's structure and ground state.", "The Mn ions lie on a symmetry axis and, by a rough count from the net moment, may have their d level partly filled. Uniform strains that split it led to no clearly lower state, but no run started from a Jahn–Teller distortion that alternates from ion to ion. So r²SCAN+U+rVV10 could have missed a gap that needs such a distortion, or an order of the orbitals or charges.", "The crystal comes out as a metal with its U, which suits insulators: a U favours moments, and an order of charges or orbitals that would open a gap can be missed."]}, "run_times": {"this_property": ["r²SCAN+U+rVV10 single point with band energies, 8 runs (12 atoms, 196 k-points, spin-polarised): from 40 s (bands at 86 k-points) to 5.1 min (bands at 320 k-points) on 16 vCPUs (Intel Xeon), summing to 16 min.", "BoltzTraP2, band interpolation and Boltzmann transport, 4 runs (12 atoms): from 3 s (10 bands, 86 irreducible k-points) to 4 s (10 bands, 672 irreducible k-points) on 4 vCPUs (AMD EPYC), summing to 15 s.", "Together these used 4.3 vCPU-hours."]}}